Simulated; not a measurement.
{"material": "amorphous SiO₂/largely crystalline HfO₂ with an oxide layer of 75% Ta and 25% In", "family": "dipole layers between amorphous silica and largely crystalline hafnia", "design": {"dopant": "In", "codopant": "Ta", "share": 75}, "added_cations_1e14_per_cm2": {"In": 1.81, "Ta": 5.44}, "method": "Learned potentials made this structure. NEP89 quenched the two films, and PET-MAD relaxed them, and then, with every mass set to 25 u, melted the middle of the stack at 5000 K, held it at 3200 K for 4.5 ps, cooled it to 1400 K in 9 ps and then to 100 K, and relaxed it. r²SCAN at 500 eV (PAW, Γ point, dipole correction) then relaxed it for up to 12 steps, towards 0.12 eV/Å. Atoms tagged 0 stayed where the potentials put them, and those tagged 2 moved as one body. The undoped stacks' and crystalline oxides' values were calculated beforehand in the DFT code, with the same PAW files. A threshold shift is the vacuum step of a blank, which is the same stack with a layer of HfO₂, less this stack's.", "check_against_measurements": "This method missed its check: for six elements, differences between mean shifts were 0.32 V off, where 0.25 was allowed and predicting no change gives 0.44. That supports a large change's direction, and not its size. The other quantities are unchecked. No measured shift was compared for In.", "limits": "There is no silicon channel, gate metal or fixed charge, and the layer was put at the interface by hand. The potentials have no explicit long-range electrostatics. PET-MAD's energies favour large dipoles more than r²SCAN's do, so it probably exaggerates differences between layers. The slab's free faces can set its gap. The melt's height is fixed by an assumed volume for each oxide, which the added thickness mostly repeats.", "note": "This is one small glass. Its step scatters from glass to glass by 0.6 to 1.2 V, depending on the layer, so only the mean of many is a prediction. A state's shares are as the DFT code divides it among the atoms, and another division would give other shares.", "zero_of_the_shifts": "The blank only adds HfO₂ to HfO₂, which should shift nothing, yet its vacuum step lies 0.26 ± 0.05 V from that of the stack with no layer, for an unknown cause. So the zero of these shifts is unsure by about that much, and those from the blank were mostly more negative than the measured ones. This layer's mean shift is negative from the blank and positive from the stack with no layer, so the calculation doesn't show which way it moves a threshold.", "threshold_shift_of_all_cells_V": {"mean": -0.148, "standard_error": 0.063, "cells": 125, "mean_from_the_stack_with_no_layer": 0.108}, "r2SCAN": {"vacuum_step_hafnia_less_silica_eV": -1.387, "slab_gap_eV": 3.789, "highest_filled_state_shares": {"O": 0.95, "Si": 0.0, "Hf": 0.03, "Ta": 0.01, "In": 0.0}, "lowest_empty_state_shares": {"O": 0.37, "Si": 0.01, "Hf": 0.05, "Ta": 0.52, "In": 0.05}, "threshold_shift_V": -0.616, "largest_force_left_eV_per_angstrom": 0.181, "dopants": {"In": {"effective_coordination_number": 4.96, "oxygen_bond_angstrom": 2.113, "share_of_its_oxygens_on_Si": 0.7, "share_of_its_oxygens_on_Hf": 0.1}, "Ta": {"effective_coordination_number": 5.04, "oxygen_bond_angstrom": 1.942, "share_of_its_oxygens_on_Si": 0.31, "share_of_its_oxygens_on_Hf": 0.46}}, "Si_O_Si_bridges": 42, "oxygens_on_one_Si": 12, "O_O_bonds": 0}, "structure_from_the_learned_potentials": {"cell_angstrom": [10.5, 10.5, 30.0], "elements": "O O Si O Si Si Si O O O O Si O O O O O O O Si O Si O Si O Si Si O O Si O Si O O O O O Si O O Si O Si Si O O Si O O O O Si Si O O O Si O Si O O O O O O O O Si O Si Si O Hf O O Hf O Hf O O Hf O Hf O O O O O Hf Hf O O Hf O O O O Hf O O Hf O O O O O O O Hf Hf O O O O Hf O Hf O Hf Hf O O Hf Hf Hf O O Hf O O Hf O Hf O O O O Hf O Hf O O O O O Ta O In O Ta O O Ta O Ta O O O O O O Ta O O O In O Ta O O", "tags": "01110001101101101001010101101101101111000100010111111011000110001001110122111111122221211221121121211211112212212122222112221121222221112211212111111111111111111111111111", "positions_angstrom": [[1.367, 3.552, 9.104], [2.283, 2.107, 11.001], [6.886, 4.902, 9.563], [4.292, 4.53, 15.179], [2.68, 0.043, 7.309], [1.785, 3.06, 7.608], [7.221, 2.867, 5.993], [4.465, 9.229, 13.505], [7.691, 1.242, 10.577], [1.906, 1.447, 7.541], [8.772, 9.373, 10.995], [5.007, 8.804, 12.042], [5.672, 4.278, 8.696], [1.73, 0.924, 17.294], [5.781, 7.486, 12.513], [3.459, 10.0, 8.655], [4.695, 2.807, 17.077], [0.466, 3.497, 6.683], [2.461, 7.602, 8.635], [3.09, 3.731, 14.499], [6.526, 1.433, 5.592], [10.033, 9.272, 13.93], [8.234, 2.994, 7.345], [7.435, 10.173, 10.578], [9.153, 5.465, 6.615], [6.28, 6.056, 12.096], [7.18, 2.53, 11.379], [6.089, 9.77, 6.826], [6.123, 9.829, 11.453], [4.682, 9.088, 15.126], [8.081, 5.749, 8.934], [10.374, 9.53, 10.965], [3.554, 4.261, 10.721], [5.876, 3.805, 6.206], [2.393, 0.419, 13.13], [0.131, 8.782, 12.472], [6.192, 6.016, 10.501], [2.064, 3.642, 10.542], [10.291, 7.312, 7.928], [7.688, 7.738, 7.403], [4.943, 3.433, 7.517], [0.707, 2.462, 13.021], [8.811, 6.591, 7.736], [9.366, 3.856, 6.463], [3.839, 0.305, 6.161], [3.909, 8.521, 10.836], [5.399, 0.698, 6.558], [1.05, 4.509, 11.506], [9.66, 4.308, 13.499], [7.763, 5.882, 12.726], [0.022, 0.271, 14.414], [0.698, 4.119, 13.025], [8.332, 5.152, 14.032], [5.242, 8.067, 8.616], [7.612, 3.808, 10.489], [1.77, 4.641, 14.114], [3.756, 8.474, 9.187], [8.5, 3.417, 5.073], [6.584, 8.789, 7.993], [5.539, 2.553, 11.416], [10.466, 8.366, 15.206], [1.533, 9.385, 7.013], [3.312, 3.668, 7.306], [7.314, 9.8, 9.042], [7.824, 2.545, 12.817], [0.505, 9.265, 9.405], [5.182, 1.82, 7.748], [1.524, 1.262, 12.138], [10.04, 2.75, 15.987], [4.513, 3.677, 11.924], [1.046, 8.33, 8.191], [0.33, 0.536, 11.312], [8.39, 9.633, 23.392], [4.892, 0.568, 24.919], [4.848, 6.825, 21.104], [1.342, 0.049, 19.447], [1.465, 3.827, 17.766], [4.853, 5.312, 19.696], [8.312, 6.765, 21.102], [5.019, 9.375, 21.133], [10.081, 2.74, 20.686], [10.138, 5.5, 23.111], [1.386, 4.381, 23.396], [3.14, 0.245, 23.108], [3.138, 5.492, 23.101], [5.299, 8.949, 18.163], [10.14, 0.25, 23.1], [0.642, 6.468, 17.332], [1.453, 5.427, 19.136], [6.64, 6.968, 24.493], [1.388, 0.567, 24.921], [4.719, 4.111, 21.332], [4.785, 0.006, 19.49], [1.386, 3.009, 24.87], [3.424, 3.866, 19.157], [3.236, 1.382, 19.112], [4.885, 3.01, 24.874], [8.247, 5.332, 19.574], [3.138, 2.966, 22.914], [7.502, 8.701, 19.068], [6.632, 2.498, 20.837], [8.387, 5.82, 24.927], [10.113, 6.136, 19.599], [1.346, 1.536, 20.842], [1.344, 9.36, 21.265], [8.269, 6.337, 17.632], [10.139, 8.223, 22.913], [6.639, 8.222, 22.91], [6.697, 7.945, 20.846], [10.14, 6.97, 24.498], [4.889, 5.819, 24.915], [8.417, 0.411, 17.39], [10.14, 2.974, 22.912], [8.496, 4.075, 21.27], [3.14, 6.965, 24.489], [3.139, 8.218, 22.905], [10.141, 1.717, 24.494], [6.641, 0.249, 23.102], [6.64, 1.715, 24.498], [3.125, 2.708, 20.821], [8.445, 1.513, 20.969], [8.39, 0.567, 24.92], [1.389, 9.632, 23.392], [3.14, 1.715, 24.498], [10.177, 7.828, 20.831], [4.819, 1.548, 21.025], [8.389, 8.262, 24.866], [3.104, 7.917, 20.773], [4.888, 8.26, 24.863], [8.391, 3.009, 24.868], [4.889, 4.377, 23.395], [6.64, 5.496, 23.104], [8.39, 4.384, 23.398], [1.315, 4.086, 20.891], [6.615, 0.91, 19.361], [10.255, 9.204, 19.265], [1.392, 8.26, 24.864], [4.891, 9.631, 23.392], [9.392, 3.664, 18.874], [8.483, 10.437, 19.521], [1.391, 5.819, 24.922], [6.469, 6.559, 19.31], [6.634, 2.97, 22.917], [8.019, 8.501, 16.547], [5.571, 5.655, 17.341], [8.988, 2.356, 17.39], [8.394, 9.342, 21.293], [9.357, 2.045, 14.025], [7.38, 3.286, 17.175], [7.608, 10.258, 15.642], [7.128, 4.482, 14.869], [9.13, 6.109, 15.053], [9.663, 7.116, 16.503], [3.19, 6.468, 19.167], [2.78, 2.56, 17.523], [1.458, 6.825, 20.939], [2.993, 9.363, 19.346], [5.517, 7.83, 15.783], [8.393, 9.529, 14.035], [7.866, 1.544, 15.326], [5.303, 4.894, 12.624], [5.841, 4.15, 16.317], [5.776, 10.317, 15.47], [6.539, 4.015, 19.55], [3.287, 9.418, 15.812], [2.025, 0.366, 15.186], [3.583, 3.076, 13.109], [6.474, 7.643, 17.536], [2.619, 2.512, 15.487], [10.057, 1.33, 18.999]]}, "structure_after_r2SCAN": {"cell_angstrom": [10.5, 10.5, 30.0], "elements": "O O Si O Si Si Si O O O O Si O O O O O O O Si O Si O Si O Si Si O O Si O Si O O O O O Si O O Si O Si Si O O Si O O O O Si Si O O O Si O Si O O O O O O O O Si O Si Si O Hf O O Hf O Hf O O Hf O Hf O O O O O Hf Hf O O Hf O O O O Hf O O Hf O O O O O O O Hf Hf O O O O Hf O Hf O Hf Hf O O Hf Hf Hf O O Hf O O Hf O Hf O O O O Hf O Hf O O O O O Ta O In O Ta O O Ta O Ta O O O O O O Ta O O O In O Ta O O", "tags": "01110001101101101001010101101101101111000100010111111011000110001001110122111111122221211221121121211211112212212122222112221121222221112211212111111111111111111111111111", "positions_angstrom": [[1.367, 3.552, 9.104], [2.137, 1.963, 10.954], [6.942, 4.803, 9.545], [4.344, 4.321, 15.05], [2.68, 0.043, 7.309], [1.785, 3.06, 7.608], [7.221, 2.867, 5.993], [4.54, 9.189, 13.482], [7.769, 0.919, 10.952], [1.906, 1.447, 7.541], [8.799, 9.022, 10.875], [4.919, 8.562, 12.051], [5.672, 4.278, 8.696], [1.592, 0.791, 17.212], [5.211, 7.059, 12.531], [3.459, 10.0, 8.655], [4.59, 2.729, 17.072], [0.466, 3.497, 6.683], [2.461, 7.602, 8.635], [3.115, 3.524, 14.414], [6.526, 1.433, 5.592], [9.937, 9.174, 13.913], [8.234, 2.994, 7.345], [7.468, 9.889, 10.626], [9.153, 5.465, 6.615], [6.172, 5.859, 12.164], [7.209, 2.379, 11.317], [6.089, 9.77, 6.826], [6.23, 9.291, 11.45], [4.598, 8.97, 15.109], [8.081, 5.749, 8.934], [10.353, 9.404, 10.965], [3.609, 4.002, 10.693], [5.876, 3.805, 6.206], [2.253, 0.302, 13.104], [0.114, 8.681, 12.485], [6.301, 5.86, 10.578], [2.067, 3.522, 10.54], [10.291, 7.312, 7.928], [7.688, 7.738, 7.403], [4.943, 3.433, 7.517], [0.61, 2.409, 12.99], [8.811, 6.591, 7.736], [9.366, 3.856, 6.463], [3.839, 0.305, 6.161], [3.824, 8.514, 10.824], [5.399, 0.698, 6.558], [1.122, 4.449, 11.502], [9.694, 4.408, 13.439], [7.626, 5.977, 12.872], [-0.145, 0.207, 14.36], [0.7, 4.068, 13.004], [8.33, 5.133, 14.042], [5.242, 8.067, 8.616], [7.615, 3.516, 10.232], [1.839, 4.491, 14.066], [3.756, 8.474, 9.187], [8.5, 3.417, 5.073], [6.584, 8.789, 7.993], [5.566, 2.244, 11.31], [10.436, 8.347, 15.23], [1.533, 9.385, 7.013], [3.312, 3.668, 7.306], [7.314, 9.8, 9.042], [7.858, 2.81, 12.69], [0.505, 9.265, 9.405], [5.182, 1.82, 7.748], [1.381, 1.167, 12.129], [9.869, 2.673, 15.863], [4.558, 3.365, 11.87], [1.046, 8.33, 8.191], [0.147, 0.444, 11.354], [8.242, 9.496, 23.304], [4.744, 0.432, 24.831], [4.725, 6.695, 21.027], [1.207, -0.084, 19.363], [1.318, 3.676, 17.7], [4.728, 5.184, 19.619], [8.161, 6.662, 21.036], [4.873, 9.252, 21.052], [9.958, 2.611, 20.652], [9.989, 5.364, 23.022], [1.237, 4.245, 23.308], [2.992, 0.108, 23.019], [2.99, 5.356, 23.013], [5.17, 8.73, 18.178], [9.992, 0.113, 23.011], [0.571, 6.409, 17.363], [1.326, 5.313, 19.075], [6.491, 6.832, 24.404], [1.239, 0.43, 24.832], [4.596, 3.974, 21.241], [4.643, -0.122, 19.405], [1.237, 2.872, 24.782], [3.271, 3.754, 19.092], [3.086, 1.26, 19.034], [4.736, 2.874, 24.786], [8.119, 5.228, 19.537], [2.989, 2.83, 22.826], [7.401, 8.579, 18.982], [6.492, 2.369, 20.748], [8.238, 5.684, 24.838], [9.988, 5.995, 19.591], [1.221, 1.4, 20.77], [1.183, 9.226, 21.167], [8.197, 6.255, 17.613], [9.99, 8.087, 22.825], [6.49, 8.085, 22.821], [6.549, 7.84, 20.75], [9.991, 6.834, 24.41], [4.741, 5.682, 24.827], [8.34, 0.385, 17.22], [9.992, 2.837, 22.824], [8.346, 3.942, 21.198], [2.992, 6.829, 24.401], [2.991, 8.082, 22.817], [9.992, 1.58, 24.406], [6.492, 0.113, 23.014], [6.492, 1.578, 24.409], [2.983, 2.58, 20.745], [8.304, 1.392, 20.872], [8.242, 0.431, 24.832], [1.241, 9.496, 23.303], [2.991, 1.579, 24.41], [10.043, 7.71, 20.75], [4.68, 1.412, 20.928], [8.24, 8.126, 24.778], [2.986, 7.785, 20.681], [4.74, 8.124, 24.775], [8.243, 2.872, 24.78], [4.74, 4.241, 23.307], [6.492, 5.36, 23.016], [8.241, 4.248, 23.31], [1.181, 3.951, 20.858], [6.479, 0.764, 19.258], [10.121, 9.062, 19.14], [1.243, 8.124, 24.776], [4.742, 9.495, 23.303], [9.323, 3.578, 18.846], [8.338, 10.319, 19.423], [1.243, 5.683, 24.833], [6.35, 6.426, 19.244], [6.486, 2.834, 22.829], [7.923, 8.399, 16.496], [5.522, 5.51, 17.246], [8.988, 2.29, 17.389], [8.258, 9.237, 21.193], [9.222, 2.005, 13.941], [7.308, 3.014, 17.13], [7.487, 10.178, 15.544], [7.199, 4.391, 14.924], [9.123, 6.08, 15.081], [9.602, 7.099, 16.525], [3.073, 6.342, 19.09], [2.673, 2.445, 17.456], [1.34, 6.704, 20.856], [2.859, 9.244, 19.268], [5.425, 7.689, 15.727], [8.295, 9.316, 13.983], [7.561, 1.376, 14.93], [5.456, 4.489, 12.579], [5.817, 3.989, 16.262], [5.64, 10.184, 15.592], [6.42, 3.885, 19.457], [3.157, 9.239, 15.714], [1.875, 0.204, 15.148], [3.594, 2.808, 13.048], [6.398, 7.505, 17.459], [2.587, 2.357, 15.432], [9.942, 1.199, 18.953]]}, "run_times": ["melt and quench of 2 cells with the learned potential PET-MAD, 64 runs (170 atoms): 2,376 to 5,275 s each on 4 vCPUs (AMD EPYC, Intel Xeon).", "r²SCAN relaxation, 128 runs (170 atoms): 103 to 959 s each on 16 vCPUs (AMD EPYC, Intel Xeon).", "HSE06 single point, 4 runs (170 atoms): 453 to 756 s each on 16 vCPUs (AMD EPYC, Intel Xeon)."]}